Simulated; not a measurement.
{"title": "Ag dissolved in NiSi₂", "series": ["Ag in silicides, between the sites", "Ag in silicides, on a metal's site", "Ag in silicides, on a non-metal's site", "Guests in NiSi₂, between the sites", "Guests in NiSi₂, on the Ni site", "Guests in NiSi₂, on the Si site"], "method": "Plane-wave PAW DFT in our DFT code, in a neutral periodic cell of the ideal crystal, of fixed size, at 0 K, with no zero-point energy or spin–orbit coupling. The learned potential PET-MAD-S 1.6 proposed starting structures, and gives none of the values. r²SCAN relaxed them with quicker settings: a 2×2×2 k-mesh, a smearing of 0.2 eV, coarser grids, larger cores for a host's late metals, and plane waves that fade out around 390 eV. r²SCAN's energies are single points at those structures, on a 5×5×5 mesh (interpolated from a coarser one) with that cutoff at 510 eV and a search for lower electronic and magnetic states, and are extrapolated from a smearing of 0.1 eV to none. PBEsol, RPBE and optB86b-vdW gave single points on the coarse mesh, with spin only where r²SCAN has moments and with those structures stretched to each one's own lattice, and take r²SCAN's correction for the mesh.", "definitions": "A solution energy is that of putting one guest atom in the crystal, and is positive where that costs energy. The guest comes from face-centred cubic Ag. A removed host atom goes to a reservoir at either of two limits. Each is where the host meets that pure element (face-centred cubic Ni; diamond-cubic Si) or, if that comes first, where the other element's vacancies cost nothing. Each method has its own limits, which are named as in r²SCAN. These are outer bounds, which ignore antisites, the host's other compounds and any that the guest would form. A relaxation volume is by how much the defect would swell a free crystal, from the cell's pressure. The strain energy is roughly what that swelling would take off the solution energy, and hasn't been taken off. A route's highest saddle includes the making of any vacancy, and so is its activation energy in equilibrium, along its easiest direction. Routes and sites that aren't listed aren't compared, and may be lower.", "known_errors": "These solution energies haven't been checked against measurements. Interstitials' barriers in compounds haven't been checked against measurements. In compounds, activation energies were on average 51% off the measured ones, and 9 of 10 were too high. That misses our mark for the values. In tests, a final mesh 1.6 times as dense moved 9 solution energies by 0.03 eV on average (0.9% of their size, and 0.06 eV at most). Cells of twice the size moved 15 solution energies by 0.05 eV on average (1.4% of their size, and 0.19 eV at most). VASP in our DFT code's place moved 9 solution energies by 0.01 eV on average (0.3% of their size, and 0.03 eV at most).", "doubts": ["Some of these results are doubtful; see the notes after them."], "host": {"name": "NiSi₂", "structure": "fluorite", "space_group": "Fm-3m (225)", "r²SCAN lattice constants, Å": [5.386, 5.386, 5.386], "r²SCAN bulk modulus, GPa": 161, "supercell": "192 sites, at least 15.23 Å from their images", "formation energy, eV per atom": {"r²SCAN": -0.35, "PBEsol": -0.45, "RPBE": -0.31, "optB86b-vdW": -0.33}, "r²SCAN mean Bader charges, e": {"Ni": -0.97, "Si": 0.49}, "r²SCAN chemical potentials, in eV from the pure elements'": {"Ni-rich (where Si vacancies cost nothing)": {"Ni": -0.71, "Si": -0.17}, "Si-rich": {"Ni": -1.05, "Si": 0.0}}}, "sites": {"on the Ni site": {"solution energy, eV": {"against pure Ni": {"r²SCAN": 3.97, "PBEsol": 3.51, "RPBE": 3.37, "optB86b-vdW": 3.4}, "Ni-rich (where Si vacancies cost nothing)": {"r²SCAN": 3.26, "PBEsol": 3.51, "RPBE": 3.37, "optB86b-vdW": 3.4}, "Si-rich": {"r²SCAN": 2.92, "PBEsol": 2.15, "RPBE": 2.43, "optB86b-vdW": 2.41}}, "agreement": "r²SCAN, PBEsol, RPBE and optB86b-vdW put its value against pure Ni from 3.37 to 3.97 eV, a spread of 15% of r²SCAN's value.", "in r²SCAN": {"guest's nearest atoms' distances, Å": {"Si": [2.49, 2.49, 2.49, 2.49, 2.49, 2.49, 2.49, 2.49]}, "guest's Bader charge, e": -0.89, "guest's Bader volume, Å³": 17.9, "guest's moment, μB": 0.0, "relaxation volume, Å³": 15.7, "those distances in the perfect crystal, Å": {"Si": [2.33, 2.33, 2.33, 2.33, 2.33, 2.33, 2.33, 2.33]}, "guest's distance from the site, Å": 0.0, "largest move of a host atom, Å": 0.16, "strain energy of the fixed cell, eV": 0.05, "atoms around the guest (x y z from it, Å)": "Si -1.44 -1.44 -1.44; Si 1.44 1.44 1.44; Si 1.44 1.44 -1.44; Si 1.44 -1.44 -1.44; Si -1.44 1.44 -1.44; Si 1.44 -1.44 1.44; Si -1.44 1.44 1.44; Si -1.44 -1.44 1.44"}}, "on the Si site": {"solution energy, eV": {"against pure Si": {"r²SCAN": 0.25, "PBEsol": 0.4, "RPBE": 0.52, "optB86b-vdW": 0.37}, "Ni-rich (where Si vacancies cost nothing)": {"r²SCAN": 0.08, "PBEsol": -0.28, "RPBE": 0.05, "optB86b-vdW": -0.12}, "Si-rich": {"r²SCAN": 0.25, "PBEsol": 0.4, "RPBE": 0.52, "optB86b-vdW": 0.37}}, "agreement": "r²SCAN, PBEsol, RPBE and optB86b-vdW put its value against pure Si from 0.25 to 0.52 eV, a spread of 108% of r²SCAN's value.", "in r²SCAN": {"guest's nearest atoms' distances, Å": {"Ni": [2.52, 2.53, 2.53, 2.53], "Si": [2.65, 2.65, 2.65, 2.66, 2.66, 2.66]}, "guest's Bader charge, e": -0.16, "guest's Bader volume, Å³": 16.1, "guest's moment, μB": 0.0, "relaxation volume, Å³": 1.6, "those distances in the perfect crystal, Å": {"Ni": [2.33, 2.33, 2.33, 2.33], "Si": [2.69, 2.69, 2.69, 2.69, 2.69, 2.69]}, "guest's distance from the site, Å": 0.0, "largest move of a host atom, Å": 0.19, "strain energy of the fixed cell, eV": 0.0, "atoms around the guest (x y z from it, Å)": "Ni 1.46 -1.46 1.46; Ni 1.45 1.46 -1.46; Ni -1.46 1.46 1.46; Ni -1.46 -1.46 -1.46; Si 0.00 0.00 -2.65; Si 2.65 0.00 0.00; Si 0.00 -2.65 0.00; Si 0.00 0.00 2.66; Si -2.66 0.00 0.00; Si 0.00 2.66 0.00"}}, "added, as an interstitial": {"solution energy, eV": {"r²SCAN": 4.66, "PBEsol": 3.99, "RPBE": 3.92, "optB86b-vdW": 4.0}, "agreement": "r²SCAN, PBEsol, RPBE and optB86b-vdW put it from 3.92 to 4.66 eV, a spread of 16% of r²SCAN's value.", "in r²SCAN": {"form": "The guest is on a site of Si, 0.04 Å from its centre. An atom of Si (4.0 Å from the guest) lies off the sites, 2.24 Å from an atom of Si.", "guest's nearest atoms' distances, Å": {"Si": [2.48, 2.65, 2.65, 2.68, 2.7, 2.7], "Ni": [2.53, 2.53, 2.56, 2.58]}, "guest's Bader charge, e": -0.2, "guest's Bader volume, Å³": 16.3, "guest's moment, μB": 0.0, "relaxation volume, Å³": 20.4, "atoms around the guest (x y z from it, Å)": "Si 0.26 0.26 2.45; Ni -1.44 1.46 -1.48; Ni 1.46 -1.44 -1.48; Ni -1.50 -1.50 1.43; Ni 1.57 1.57 1.31; Si -2.65 0.01 -0.03; Si 0.01 -2.65 -0.03; Si 0.01 0.01 -2.68; Si 0.02 2.70 -0.07; Si 2.70 0.02 -0.07", "strain energy of the fixed cell, eV": 0.08}}}, "compared": {"Ni-rich (where Si vacancies cost nothing)": {"lowest of these sites": {"r²SCAN": "Si site", "PBEsol": "Si site", "RPBE": "Si site", "optB86b-vdW": "Si site"}, "each route's highest saddle over the guest on its lowest site, eV": {"as an interstitial": {"r²SCAN": 5.61, "PBEsol": 5.2, "RPBE": 4.77, "optB86b-vdW": 5.02}, "by Ni vacancies": {"r²SCAN": 7.58, "PBEsol": 8.75, "RPBE": 7.79, "optB86b-vdW": 8.02}, "by Si vacancies": {"r²SCAN": 1.52, "PBEsol": 1.49, "RPBE": 1.49, "optB86b-vdW": 1.45}}, "lowest of these routes": {"r²SCAN": "by Si vacancies", "PBEsol": "by Si vacancies", "RPBE": "by Si vacancies", "optB86b-vdW": "by Si vacancies"}}, "Si-rich": {"lowest of these sites": {"r²SCAN": "Si site", "PBEsol": "Si site", "RPBE": "Si site", "optB86b-vdW": "Si site"}, "each route's highest saddle over the guest on its lowest site, eV": {"as an interstitial": {"r²SCAN": 5.44, "PBEsol": 4.53, "RPBE": 4.3, "optB86b-vdW": 4.52}, "by Ni vacancies": {"r²SCAN": 6.73, "PBEsol": 5.36, "RPBE": 5.44, "optB86b-vdW": 5.57}, "by Si vacancies": {"r²SCAN": 1.69, "PBEsol": 2.17, "RPBE": 1.95, "optB86b-vdW": 1.94}}, "lowest of these routes": {"r²SCAN": "by Si vacancies", "PBEsol": "by Si vacancies", "RPBE": "by Si vacancies", "optB86b-vdW": "by Si vacancies"}}}, "notes_on_the_results": {"doubts": ["The route by Ni vacancies has doubts, which its own record lists.", "The route by Si vacancies has doubts, which its own record lists."]}, "run_times": ["r²SCAN relaxation of the perfect supercell, in our DFT code (192 atoms): 103 s on 16 vCPUs (AMD EPYC).", "r²SCAN single points at the full cutoff, on the fine mesh with a search for lower electronic states, and on the coarse mesh, in our DFT code, 6 runs (192 to 193 atoms): 66 to 92 s each on one H100.", "single points in PBEsol, RPBE, optB86b-vdW, in our DFT code, 4 runs (192 to 193 atoms): 13 to 29 s each on one H100.", "relaxations of a reference crystal or molecule in each functional, in our DFT code, 8 runs (1 to 8 atoms): 6 to 19 s each on 8 vCPUs (AMD EPYC).", "a search for single sites' forms with the learned potential PET-MAD-S 1.6, which only proposes structures, 2 runs (192 atoms): 151 to 261 s each on 8 vCPUs (AMD EPYC).", "r²SCAN relaxations of one site, in our DFT code, 2 runs (192 atoms): 123 to 143 s each on 8 vCPUs (AMD EPYC 9755).", "a search for forms and paths with the learned potential PET-MAD-S 1.6, which only proposes structures, 2 runs (193 atoms): 1,504 to 1,656 s each on 16 vCPUs (AMD EPYC, Intel Xeon).", "a stretch of the search for the lowest path, which is many r²SCAN relaxations and elastic bands, in our DFT code (193 atoms): 372 s on one H100."]}